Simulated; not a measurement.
{"subject": "Diffusion of V along the Σ5 (310)[001] symmetric tilt boundary of Mo (bcc)", "series": ["Solutes and the host's own atoms diffusing along the Σ5 (310)[001] symmetric tilt boundary of Mo (bcc), in which the moving element changes", "Diffusion of V along grain boundaries of Mo (bcc), in which the boundary changes", "Diffusion of V along the Σ5 (310)[001] symmetric tilt boundary of metals, in which the host changes"], "method": "Plane-wave PAW r²SCAN, at a cutoff of 450 eV, with no spin–orbit coupling, zero-point energy, tunnelling or entropy. The periodic cell has 130 sites and one defect, 9.3 Å from its images. Its size is fixed, as are the atoms at its second boundary, 13.2 Å away. The perfect crystal's cell has 128 sites, and meshes that are about as dense. A learned potential proposed the defect's forms and the hops between them, some of several atoms at once, within about 4.5 Å of the boundary. An optimiser of ours then relaxed on r²SCAN's forces the forms that might be lowest, and the forms and saddles of the lowest routes, aiming at 0.03 eV/Å, on 5 k-points and with a Gaussian smearing of 0.25 eV. It passed by those of the host's hops that the potential, corrected by the case's DFT results, put about 0.3 eV or more under their route's top. Hops in which atoms pass from site to site in a ring round the cell were left out. Each relaxed hop was traced from end to end, in steps that move no atom by more than about 1 Å, so a short one may have no points but its ends and its top. No frequencies were calculated. Each energy is a single point on 26 k-points, with a search for lower electronic states, extrapolated from a smearing of 0.15 eV. There the program solves a few k-points and interpolates to the rest, and the search's trials take a coarser mesh. The other methods are such single points on r²SCAN's deciding structures, on 26 k-points, scaled to their own volume of Mo: PBEsol (360 eV, lengths × 0.9932) and RPBE (360 eV, lengths × 1.008). Lengths, charges and moments are r²SCAN's. A route is a chain of hops that carries V on without end, at least partly along the named direction, and its migration barrier is its highest point over that defect's lowest form. A guest and its vacancy or extra atom travel together, within about half the cell's width, so routes on which they part are left out. Each activation energy counts from the lowest state in its own cell, so where the boundary binds the mover it can have a higher one than the crystal and still carry more. An activation energy adds the cost of forming that defect from the lowest state of V in the same cell, with the host's atoms taken from or given to the perfect crystal.", "known_errors": "In random cases without a gap, a second search, twice as hard and on another potential, changed the easiest direction's value by 0.03 eV on average (2% of the mean value), and by over 0.1 eV in 4 of 32, and the other direction's by 0.02 eV on average (1% of the mean value), and by over 0.1 eV in 3 of 32. In tests, mostly of metals' grain boundaries, a new search in a cell of about twice the area changed the easiest direction's value by 0.15 eV on average (8% of the mean value), and by over 0.1 eV in 7 of 12, and the other direction's by 0.13 eV on average (6% of the mean value), and by over 0.1 eV in 3 of 11. One ordered boundary or interface at 0 K isn't a real one, which is more disordered and has many routes.", "lab_check": "This sort missed its lab check, of activation energies in metals. Differences between guests in one metal were off by 0.41 eV, or 148% of their measured size. Differences between metals' self-diffusion were off by 0.50 eV, or 54% of their measured size. Most guests' measurements are of the triple product, which includes segregation, and were compared with the route's top over the guest in the perfect crystal. The median of three of our higher-energy boundaries stood for a polycrystal. Each was taken in its easiest direction, though a real polycrystal needs the harder ones too.", "clean_boundary": {"method": "r²SCAN", "crystal": "bcc", "sigma": 5, "disorientation_deg": 36.87, "energy_J_m2": 1.835, "excess_volume_A": 0.24, "work_of_separation_J_m2": 4.91, "roomiest_hole_radius_A": 2.19, "roomiest_hole_radius_in_the_bulk_A": 1.76, "repeat_in_coincidence_cells": 1, "found_by": "A search of 1,734 trials on interatomic potentials, ranked by the learned PET-MAD, varied the grains' slide, the boundary's number of atoms and its repeat, at the crystal's composition. r²SCAN relaxed the lowest candidates, and this is the lowest of those that ended soundly, or the simplest that ties with it."}, "in_the_perfect_crystal": [{"defect": "V on a site", "searched": {"PET-MAD": {"starts": 5, "forms": 1}, "r²SCAN": {"forms": 1}}, "forms": [{"form": "A", "V": {"neighbours_A": {"Mo": [2.71, 2.71, 2.71, 2.71, 2.71, 2.71, 2.71, 2.71, 3.14, 3.14, 3.14, 3.14, 3.14, 3.14]}, "next_atom_beyond_those_A": 4.45, "Voronoi_volume_A3": 15.4, "from_the_nearest_Mo_site_A": 0.0, "Bader_charge_e": 0.74, "moment_muB": 0.0}, "over_the_lowest_form_eV": {"r²SCAN": 0.0}}], "lowest_form_over_the_lowest_state_of_V_here_eV": {"r²SCAN": 0.0, "PBEsol": 0.0, "RPBE": 0.0}}, {"defect": "V in place of Mo, with one Mo vacancy", "searched": {"PET-MAD": {"starts": 25, "forms": 7, "paths": 17}, "r²SCAN": {"forms": 7, "paths": 2, "further_tops_looked_at": 2}}, "forms": [{"form": "A", "V": {"neighbours_A": {"Mo": [2.71, 2.71, 2.71, 2.71, 2.71, 2.71, 2.71, 2.71, 3.14, 3.14, 3.14, 3.14, 3.14, 3.14]}, "next_atom_beyond_those_A": 4.45, "Voronoi_volume_A3": 15.4, "from_the_nearest_Mo_site_A": 0.0, "Bader_charge_e": 0.74, "moment_muB": 0.0}, "emptiest_Mo_site_before_it_was_emptied": {"neighbours_A": {"Mo": [2.73, 2.73, 2.73, 2.73, 2.73, 2.73, 2.73, 2.73, 3.15, 3.15, 3.15, 3.15, 3.15, 3.15]}, "next_atom_beyond_those_A": 4.46, "Voronoi_volume_A3": 15.6}, "nearest_atom_to_that_site_now_A": 2.71, "V_to_that_A": 7.04, "over_the_lowest_form_eV": {"r²SCAN": 0.0}}, {"form": "B", "V": {"neighbours_A": {"Mo": [2.71, 2.71, 2.71, 2.71, 2.71, 2.71, 2.71, 2.73, 3.13, 3.13, 3.13, 3.13, 3.13, 3.15]}, "next_atom_beyond_those_A": 4.45, "Voronoi_volume_A3": 15.4, "from_the_nearest_Mo_site_A": 0.0, "Bader_charge_e": 0.74, "moment_muB": 0.0}, "emptiest_Mo_site_before_it_was_emptied": {"neighbours_A": {"Mo": [2.73, 2.73, 2.73, 2.73, 2.73, 2.73, 2.73, 2.73, 3.15, 3.15, 3.15, 3.15, 3.15, 3.15]}, "next_atom_beyond_those_A": 4.46, "Voronoi_volume_A3": 15.6}, "nearest_atom_to_that_site_now_A": 2.71, "V_to_that_A": 5.23, "over_the_lowest_form_eV": {"r²SCAN": 0.01}}, {"form": "C", "V": {"neighbours_A": {"Mo": [2.71, 2.71, 2.71, 2.71, 2.71, 2.71, 2.71, 2.71, 3.13, 3.13, 3.13, 3.13, 3.14, 3.14]}, "next_atom_beyond_those_A": 4.45, "Voronoi_volume_A3": 15.4, "from_the_nearest_Mo_site_A": 0.0, "Bader_charge_e": 0.75, "moment_muB": 0.0}, "emptiest_Mo_site_before_it_was_emptied": {"neighbours_A": {"Mo": [2.73, 2.73, 2.73, 2.73, 2.73, 2.73, 2.73, 2.73, 3.15, 3.15, 3.15, 3.15, 3.15, 3.15]}, "next_atom_beyond_those_A": 4.46, "Voronoi_volume_A3": 15.6}, "nearest_atom_to_that_site_now_A": 2.71, "V_to_that_A": 4.45, "over_the_lowest_form_eV": {"r²SCAN": 0.04}}, {"form": "D", "V": {"neighbours_A": {"Mo": [2.7, 2.7, 2.7, 2.7, 2.7, 2.7, 2.72, 3.12, 3.12, 3.12, 3.14, 3.14, 3.14]}, "next_atom_beyond_those_A": 4.44, "Voronoi_volume_A3": 16.8, "from_the_nearest_Mo_site_A": 0.0, "Bader_charge_e": 0.75, "moment_muB": 0.0}, "emptiest_Mo_site_before_it_was_emptied": {"neighbours_A": {"Mo": [2.73, 2.73, 2.73, 2.73, 2.73, 2.73, 2.73, 2.73, 3.15, 3.15, 3.15, 3.15, 3.15, 3.15]}, "next_atom_beyond_those_A": 4.46, "Voronoi_volume_A3": 15.6}, "nearest_atom_to_that_site_now_A": 2.69, "V_to_that_A": 2.73, "over_the_lowest_form_eV": {"r²SCAN": 0.18}}], "lowest_form_over_the_lowest_state_of_V_here_eV": {"r²SCAN": 3.07, "PBEsol": 2.99, "RPBE": 2.77}, "main_hops": [{"hop": 1, "between_forms": ["D", "one that isn't listed"], "atoms_that_move_A": [["Mo", 2.67]], "Mo_at_the_top": {"neighbours_A": {"Mo": [2.62, 2.63, 2.68, 2.72, 2.73], "V": [2.68]}, "next_atom_beyond_those_A": 3.17, "Voronoi_volume_A3": 19.2, "Bader_charge_e": 0.06, "moment_muB": -0.0}, "top_over_the_lowest_form_eV": {"r²SCAN": 1.44}}, {"hop": 2, "between_forms": ["D", "D"], "atoms_that_move_A": [["V", 2.73]], "V_at_the_top": {"neighbours_A": {"Mo": [2.64, 2.64, 2.64, 2.65, 2.65, 2.65]}, "next_atom_beyond_those_A": 3.37, "Voronoi_volume_A3": 19.1, "Bader_charge_e": 0.76, "moment_muB": 0.6}, "top_over_its_two_ends_eV": {"r²SCAN": [1.33, 1.33]}, "top_over_the_lowest_form_eV": {"r²SCAN": 1.51}}], "lowest_route_in_any_direction": {"hops_in_a_repeat": 5, "repeat_A": 2.74, "highest_hop": 2, "migration_barrier_eV": {"r²SCAN": 1.51, "PBEsol": 1.41, "RPBE": 1.32}}}, {"defect": "V as an interstitial, or on a site beside an interstitial Mo atom", "not_calculated": "The learned potential put this defect's forms, and any routes that it found, over 1 eV above another's."}], "at_the_boundary": [{"defect": "V on a site", "searched": {"PET-MAD": {"starts": 21, "forms": 5}, "r²SCAN": {"forms": 4}}, "forms": [{"form": "A", "V": {"height_A": 4.12, "neighbours_A": {"Mo": [2.7, 2.7, 2.7, 2.7, 2.72, 2.73, 2.73, 2.73, 3.07, 3.12, 3.13, 3.14, 3.14, 3.14]}, "next_atom_beyond_those_A": 4.35, "Voronoi_volume_A3": 15.4, "from_the_nearest_Mo_site_A": 0.01, "Bader_charge_e": 0.75, "moment_muB": 0.0}, "over_the_lowest_form_eV": {"r²SCAN": 0.0}}, {"form": "B", "V": {"height_A": 3.12, "neighbours_A": {"Mo": [2.61, 2.68, 2.7, 2.7, 2.71, 2.71, 2.73, 2.73, 3.12, 3.13, 3.14, 3.14, 3.16, 3.28]}, "next_atom_beyond_those_A": 4.31, "Voronoi_volume_A3": 15.3, "from_the_nearest_Mo_site_A": 0.01, "Bader_charge_e": 0.73, "moment_muB": 0.0}, "over_the_lowest_form_eV": {"r²SCAN": 0.01}}, {"form": "C", "V": {"height_A": 1.21, "neighbours_A": {"Mo": [2.5, 2.57, 2.59, 2.62, 2.71, 2.74]}, "next_atom_beyond_those_A": 3.06, "Voronoi_volume_A3": 15.9, "from_the_nearest_Mo_site_A": 0.02, "Bader_charge_e": 0.68, "moment_muB": 0.0}, "over_the_lowest_form_eV": {"r²SCAN": 0.02}}], "lowest_form_over_the_lowest_state_of_V_here_eV": {"r²SCAN": 0.0, "PBEsol": 0.0, "RPBE": 0.0}}, {"defect": "V in place of Mo, with one Mo vacancy", "not_calculated": "The learned potential put this defect's forms, and any routes that it found, over 1 eV above another's."}, {"defect": "V as an interstitial, or on a site beside an interstitial Mo atom", "searched": {"PET-MAD": {"starts": 147, "forms": 35, "paths": 771}, "r²SCAN": {"forms": 5, "paths": 3, "further_tops_looked_at": 6}}, "forms": [{"form": "A", "V": {"height_A": 0.42, "neighbours_A": {"Mo": [2.25, 2.36, 2.46, 2.62, 2.63, 2.73]}, "next_atom_beyond_those_A": 2.92, "Voronoi_volume_A3": 14.3, "from_the_nearest_Mo_site_A": 1.18, "Bader_charge_e": 0.51, "moment_muB": 0.0}, "host_atoms_well_off_their_sites": 1, "over_the_lowest_form_eV": {"r²SCAN": 0.0}}, {"form": "B", "V": {"height_A": 0.02, "neighbours_A": {"Mo": [2.34, 2.35, 2.43, 2.44]}, "next_atom_beyond_those_A": 2.69, "Voronoi_volume_A3": 14.6, "from_the_nearest_Mo_site_A": 1.72, "Bader_charge_e": 0.51, "moment_muB": 0.0}, "over_the_lowest_form_eV": {"r²SCAN": 0.1}}, {"form": "C", "V": {"height_A": 1.5, "neighbours_A": {"Mo": [2.25, 2.3]}, "next_atom_beyond_those_A": 2.61, "Voronoi_volume_A3": 14.1, "from_the_nearest_Mo_site_A": 0.71, "Bader_charge_e": 0.52, "moment_muB": 0.0}, "Mo_atom_farthest_off_a_site": {"height_A": 0.29, "neighbours_A": {"V": [2.25], "Mo": [2.44, 2.45, 2.54, 2.6, 2.77, 2.8, 2.82, 2.83]}, "next_atom_beyond_those_A": 3.26, "Voronoi_volume_A3": 13.6, "from_the_nearest_Mo_site_A": 1.56}, "V_to_that_A": 2.25, "host_atoms_well_off_their_sites": 1, "over_the_lowest_form_eV": {"r²SCAN": 0.51}}], "lowest_form_over_the_lowest_state_of_V_here_eV": {"r²SCAN": 1.8, "PBEsol": 1.7, "RPBE": 1.72}, "main_hops": [{"hop": 1, "between_forms": ["one that isn't listed", "C"], "atoms_that_move_A": [["V", 2.33], ["Mo", 1.62]], "V_at_the_top": {"height_A": 1.02, "neighbours_A": {"Mo": [2.4, 2.4, 2.42, 2.45, 2.48]}, "next_atom_beyond_those_A": 2.79, "Voronoi_volume_A3": 14.6, "Bader_charge_e": 0.49, "moment_muB": -0.0}, "top_over_the_lowest_form_eV": {"r²SCAN": 0.73}}, {"hop": 2, "between_forms": ["B", "one that isn't listed"], "atoms_that_move_A": [["V", 1.35]], "V_at_the_top": {"height_A": 0.13, "neighbours_A": {"Mo": [2.34, 2.39, 2.41, 2.44, 2.48, 2.53, 2.75, 2.77]}, "next_atom_beyond_those_A": 3.4, "Voronoi_volume_A3": 13.3, "Bader_charge_e": 0.34, "moment_muB": 0.0}, "top_over_the_lowest_form_eV": {"r²SCAN": 0.76}}, {"hop": 3, "between_forms": ["A", "C"], "atoms_that_move_A": [["V", 2.24], ["Mo", 1.36], ["Mo", 1.02]], "V_at_the_top": {"height_A": 1.04, "neighbours_A": {"Mo": [2.44, 2.44, 2.44, 2.45, 2.56, 2.6, 2.61]}, "next_atom_beyond_those_A": 3.04, "Voronoi_volume_A3": 14.2, "Bader_charge_e": 0.44, "moment_muB": -0.0}, "top_over_its_two_ends_eV": {"r²SCAN": [0.78, 0.27]}, "top_over_the_lowest_form_eV": {"r²SCAN": 0.78}}], "lowest_route_along_[001]": {"hops_in_a_repeat": 4, "repeat_A": {"[001]": 1.58, "[1-30]": 4.98}, "highest_hop": 3, "migration_barrier_eV": {"r²SCAN": 0.78, "PBEsol": 0.75, "RPBE": 0.7}}, "lowest_route_along_[1-30]": {"hops_in_a_repeat": 4, "repeat_A": {"[001]": 1.58, "[1-30]": 4.98}, "highest_hop": 3, "migration_barrier_eV": {"r²SCAN": 0.78, "PBEsol": 0.75, "RPBE": 0.7}}}], "result": {"in the perfect crystal": {"carried_in_r²SCAN_by": "V in place of Mo, with one Mo vacancy", "activation_energy_eV": {"r²SCAN": 4.58, "PBEsol": 4.4, "RPBE": 4.09}}, "along [001]": {"carried_in_r²SCAN_by": "V as an interstitial, or on a site beside an interstitial Mo atom", "activation_energy_eV": {"r²SCAN": 2.58, "PBEsol": 2.45, "RPBE": 2.42}}, "along [1-30]": {"carried_in_r²SCAN_by": "V as an interstitial, or on a site beside an interstitial Mo atom", "activation_energy_eV": {"r²SCAN": 2.58, "PBEsol": 2.45, "RPBE": 2.42}}, "segregation_energy_eV_negative_if_bound": {"r²SCAN": 0.04, "PBEsol": 0.04, "RPBE": 0.04}, "easiest_top_over_the_lowest_state_in_the_perfect_crystal_eV": {"r²SCAN": 2.62, "PBEsol": 2.49, "RPBE": 2.45}, "easiest_direction_less_the_perfect_crystal_eV": {"r²SCAN": -2.0, "PBEsol": -1.95, "RPBE": -1.67}, "agreement": "The methods agree on the sign. In r²SCAN, PBEsol and RPBE the activation energy is lower along the boundary. They span 0.33 eV, or 17% of the largest.", "with_the_segregation_energy_counted": {"about": "That difference plus the segregation energy is the change in the activation energy of the flux of V, while it's dilute and in equilibrium with the perfect crystal. A strongly bound one soon fills its sites, and then gains less.", "easiest_direction_less_the_perfect_crystal_eV": {"r²SCAN": -1.96, "PBEsol": -1.91, "RPBE": -1.64}, "agreement": "The methods agree on the sign. In r²SCAN, PBEsol and RPBE that flux has a lower activation energy along the boundary. They span 0.32 eV, or 16% of the largest."}, "log10_rates": {"about": "The common logarithm of (kT/h) exp(−E/kT), per second, with that activation energy as E. The prefactor is assumed, and entropies and correlation are left out, so it may be off by a few powers of ten.", "at_100_C": {"easiest direction": {"r²SCAN": -22.0, "PBEsol": -20.2, "RPBE": -19.8, "spread": 2.2}, "perfect crystal": {"r²SCAN": -49.0, "PBEsol": -46.5, "RPBE": -42.3, "spread": 6.7}}, "at_400_C": {"easiest direction": {"r²SCAN": -6.2, "PBEsol": -5.2, "RPBE": -5.0, "spread": 1.2}, "perfect crystal": {"r²SCAN": -21.1, "PBEsol": -19.8, "RPBE": -17.5, "spread": 3.6}}}}, "structures": {"of": "V as an interstitial, or on a site beside an interstitial Mo atom, at the boundary, relaxed in r²SCAN", "cell_A": [[7.8769, 4.9818, 0.0], [-7.8769, 4.9818, 0.0], [0.0, 0.0, 26.3914]], "boundary_at_z_A": 13.2, "symbols": "Mo Mo Mo Mo Mo Mo Mo Mo Mo Mo Mo Mo Mo Mo Mo Mo Mo Mo Mo Mo Mo Mo Mo Mo Mo Mo Mo Mo Mo Mo Mo Mo Mo Mo Mo Mo Mo Mo Mo Mo Mo Mo Mo Mo Mo Mo Mo Mo Mo Mo Mo Mo Mo Mo Mo Mo Mo Mo Mo Mo Mo Mo Mo Mo Mo Mo Mo Mo Mo Mo Mo Mo Mo Mo Mo Mo Mo Mo Mo Mo Mo Mo Mo Mo Mo Mo Mo Mo Mo Mo Mo Mo Mo Mo Mo Mo Mo Mo Mo Mo Mo Mo Mo Mo Mo Mo Mo Mo Mo Mo Mo Mo Mo Mo Mo Mo Mo Mo Mo Mo Mo Mo Mo Mo Mo Mo Mo Mo Mo Mo V", "lowest_form_A": [[-3.15, 9.43, 0.0], [-3.57, 6.48, 1.19], [-2.73, 6.48, 25.2], [0.0, 9.43, 0.0], [-0.42, 6.48, 1.19], [0.42, 6.48, 25.2], [1.58, 4.44, 0.0], [1.15, 1.5, 1.19], [2.0, 1.5, 25.2], [3.15, 9.43, 0.0], [2.73, 6.48, 1.19], [3.57, 6.48, 25.2], [6.3, 9.43, 0.0], [5.88, 6.48, 1.19], [6.72, 6.48, 25.2], [-1.91, 8.48, 2.1], [-1.94, 5.46, 3.09], [-3.53, 7.47, 4.1], [-1.97, 9.46, 5.08], [-1.98, 6.46, 6.06], [-3.57, 8.46, 7.07], [-3.58, 5.46, 8.05], [-2.01, 7.45, 9.03], [-0.5, 9.43, 10.05], [-3.63, 6.41, 10.97], [-2.15, 8.34, 12.05], [-1.19, 5.62, 13.31], [-1.1, 8.5, 14.42], [-2.58, 6.54, 15.58], [-2.72, 9.5, 16.37], [-1.1, 7.5, 17.39], [-2.71, 5.48, 18.38], [-2.73, 8.49, 19.34], [-1.17, 6.48, 20.34], [-1.18, 9.47, 21.32], [-2.77, 7.48, 22.3], [-4.36, 5.47, 23.3], [-1.24, 8.48, 24.29], [1.24, 8.48, 2.1], [1.2, 5.46, 3.1], [-0.38, 7.47, 4.1], [1.18, 9.45, 5.07], [1.17, 6.46, 6.07], [-0.42, 8.45, 7.07], [-0.43, 5.46, 8.05], [1.13, 7.45, 9.04], [2.64, 9.44, 10.04], [-0.4, 6.41, 11.0], [0.93, 8.39, 12.04], [1.67, 5.51, 13.23], [2.22, 8.54, 14.36], [0.48, 6.51, 15.36], [0.48, 9.49, 16.31], [2.02, 7.49, 17.34], [0.44, 5.5, 18.34], [0.43, 8.49, 19.32], [1.98, 6.48, 20.32], [1.97, 9.47, 21.32], [0.38, 7.48, 22.3], [-1.2, 5.47, 23.3], [1.91, 8.48, 24.29], [2.81, 3.49, 2.1], [2.78, 0.48, 3.09], [1.2, 2.49, 4.1], [2.76, 4.48, 5.08], [2.75, 1.48, 6.06], [1.16, 3.48, 7.06], [1.14, 0.48, 8.02], [2.72, 2.48, 9.0], [4.29, 4.47, 10.07], [1.01, 1.52, 10.84], [2.69, 3.42, 12.01], [4.17, 0.88, 13.52], [3.62, 3.51, 14.43], [2.05, 1.47, 15.38], [2.01, 4.5, 16.34], [3.58, 2.51, 17.38], [2.01, 0.51, 18.34], [1.99, 3.5, 19.32], [3.55, 1.5, 20.34], [3.54, 4.49, 21.32], [1.96, 2.5, 22.3], [0.37, 0.49, 23.3], [3.49, 3.5, 24.29], [4.39, 8.47, 2.1], [4.36, 5.46, 3.09], [2.77, 7.47, 4.1], [4.34, 9.45, 5.07], [4.32, 6.46, 6.07], [2.73, 8.46, 7.07], [2.73, 5.47, 8.07], [4.28, 7.46, 9.05], [5.84, 9.46, 10.07], [2.73, 6.46, 11.06], [4.09, 8.52, 12.04], [4.69, 5.52, 13.18], [5.34, 8.41, 14.36], [3.57, 6.5, 15.34], [3.65, 9.48, 16.34], [5.16, 7.49, 17.35], [3.58, 5.5, 18.33], [3.57, 8.48, 19.32], [5.13, 6.48, 20.33], [5.12, 9.47, 21.33], [3.53, 7.48, 22.3], [1.94, 5.47, 23.3], [5.06, 8.48, 24.3], [7.54, 8.48, 2.1], [7.5, 5.46, 3.09], [5.92, 7.47, 4.1], [7.49, 9.46, 5.07], [7.47, 6.46, 6.06], [5.87, 8.47, 7.07], [5.86, 5.47, 8.06], [7.41, 7.47, 9.02], [9.03, 9.47, 10.04], [5.83, 6.49, 11.02], [7.41, 8.49, 11.98], [7.5, 5.64, 13.09], [8.45, 8.37, 14.36], [6.7, 6.45, 15.4], [6.79, 9.46, 16.35], [8.31, 7.48, 17.36], [6.73, 5.49, 18.34], [6.72, 8.48, 19.32], [8.28, 6.48, 20.33], [8.27, 9.47, 21.32], [6.68, 7.48, 22.3], [5.1, 5.47, 23.3], [8.21, 8.48, 24.29], [2.06, 0.68, 12.77]], "top_of_the_easiest_route_A": [[-3.15, 9.43, 0.0], [-3.57, 6.48, 1.19], [-2.73, 6.48, 25.2], [0.0, 9.43, 0.0], [-0.42, 6.48, 1.19], [0.42, 6.48, 25.2], [1.58, 4.44, 0.0], [1.15, 1.5, 1.19], [2.0, 1.5, 25.2], [3.15, 9.43, 0.0], [2.73, 6.48, 1.19], [3.57, 6.48, 25.2], [6.3, 9.43, 0.0], [5.88, 6.48, 1.19], [6.72, 6.48, 25.2], [-1.9, 8.47, 2.1], [-1.92, 5.46, 3.09], [-3.49, 7.46, 4.1], [-1.92, 9.44, 5.08], [-1.92, 6.45, 6.06], [-3.5, 8.45, 7.08], [-3.5, 5.45, 8.01], [-1.96, 7.44, 9.04], [-0.33, 9.4, 10.15], [-3.56, 6.34, 11.0], [-2.2, 8.34, 12.08], [-1.4, 5.58, 13.26], [-1.21, 8.54, 14.47], [-2.74, 6.55, 15.46], [-2.8, 9.54, 16.39], [-1.21, 7.52, 17.38], [-2.79, 5.52, 18.36], [-2.8, 8.51, 19.34], [-1.23, 6.5, 20.34], [-1.23, 9.49, 21.32], [-2.81, 7.5, 22.3], [-4.38, 5.48, 23.3], [-1.25, 8.49, 24.29], [1.25, 8.47, 2.1], [1.23, 5.46, 3.1], [-0.34, 7.46, 4.1], [1.23, 9.44, 5.07], [1.23, 6.45, 6.08], [-0.35, 8.44, 7.09], [-0.35, 5.43, 8.03], [1.21, 7.44, 9.09], [2.83, 9.42, 9.84], [-0.46, 6.29, 10.91], [0.52, 7.76, 12.56], [1.66, 5.45, 13.27], [2.02, 8.51, 14.47], [0.36, 6.5, 15.38], [0.36, 9.53, 16.34], [1.94, 7.52, 17.35], [0.36, 5.51, 18.35], [0.36, 8.51, 19.32], [1.92, 6.5, 20.33], [1.92, 9.49, 21.32], [0.34, 7.5, 22.3], [-1.23, 5.48, 23.3], [1.9, 8.49, 24.29], [2.83, 3.49, 2.1], [2.8, 0.47, 3.09], [1.23, 2.48, 4.1], [2.8, 4.46, 5.08], [2.8, 1.47, 6.05], [1.22, 3.47, 7.06], [1.2, 0.47, 8.03], [2.79, 2.46, 9.0], [4.35, 4.45, 10.09], [1.17, 1.53, 10.92], [2.7, 3.38, 12.03], [3.71, 0.86, 13.51], [3.54, 3.57, 14.48], [1.94, 1.53, 15.34], [1.92, 4.54, 16.37], [3.5, 2.53, 17.37], [1.93, 0.54, 18.34], [1.93, 3.52, 19.33], [3.5, 1.52, 20.33], [3.49, 4.51, 21.32], [1.92, 2.52, 22.3], [0.34, 0.5, 23.3], [3.47, 3.5, 24.29], [4.4, 8.47, 2.1], [4.38, 5.45, 3.09], [2.81, 7.46, 4.09], [4.38, 9.44, 5.07], [4.38, 6.44, 6.07], [2.79, 8.42, 7.03], [2.8, 5.46, 8.08], [4.38, 7.39, 9.04], [5.93, 9.38, 10.01], [2.79, 6.46, 11.1], [4.39, 8.41, 11.97], [4.72, 5.54, 13.21], [5.18, 8.49, 14.41], [3.5, 6.53, 15.35], [3.53, 9.53, 16.36], [5.08, 7.52, 17.36], [3.5, 5.52, 18.33], [3.5, 8.51, 19.32], [5.07, 6.5, 20.33], [5.07, 9.48, 21.32], [3.49, 7.5, 22.3], [1.92, 5.48, 23.3], [5.04, 8.48, 24.3], [7.55, 8.47, 2.1], [7.53, 5.46, 3.09], [5.96, 7.46, 4.09], [7.53, 9.44, 5.07], [7.52, 6.44, 6.07], [5.94, 8.43, 7.05], [5.96, 5.44, 8.09], [7.51, 7.43, 9.03], [9.12, 9.44, 10.05], [5.96, 6.39, 11.07], [7.45, 8.47, 12.01], [7.74, 5.57, 13.15], [8.29, 8.44, 14.42], [6.64, 6.51, 15.36], [6.68, 9.51, 16.35], [8.24, 7.5, 17.35], [6.66, 5.52, 18.34], [6.66, 8.51, 19.33], [8.22, 6.5, 20.33], [8.22, 9.49, 21.32], [6.64, 7.5, 22.3], [5.07, 5.48, 23.3], [8.2, 8.48, 24.3], [2.09, -0.35, 12.16]]}, "run_times": ["search for forms and paths on the learned potential PET-MAD, 14 runs (127 to 131 atoms): 2 to 1,446 s each on 8 vCPUs (AMD EPYC, Intel Xeon).", "search for forms and paths on the learned potential PET-MAD, 2 runs (129 to 131 atoms): 1,003 to 2,585 s each on 16 vCPUs (AMD EPYC).", "force constants on the learned potential PET-MAD, from which DFT's optimiser starts, 6 runs (130 to 131 atoms): 36 to 90 s each on 8 vCPUs (AMD EPYC, Intel Xeon).", "r²SCAN relaxations of forms, paths and saddles in the DFT code, 8 runs (130 to 131 atoms): 17 to 152 s each on one H100.", "r²SCAN single point, with a search for lower electronic states, in the DFT code, 16 runs (127 to 131 atoms): 25 to 53 s each on one H100.", "PBEsol stresses of the perfect crystal, for its lattice, in the DFT code (1 atoms): 5 s on 16 vCPUs (AMD EPYC).", "PBEsol single point, with a search for lower electronic states, in the DFT code, 10 runs (127 to 131 atoms): 21 to 34 s each on one H100.", "RPBE stresses of the perfect crystal, for its lattice, in the DFT code (1 atoms): 4 s on 16 vCPUs (AMD EPYC).", "RPBE single point, with a search for lower electronic states, in the DFT code, 10 runs (127 to 131 atoms): 19 to 35 s each on one H100.", "r²SCAN single point, with a search for lower electronic states, in the DFT code, 2 runs (128 to 130 atoms): 265 to 606 s each on 16 vCPUs (AMD EPYC).", "r²SCAN relaxations of forms, paths and saddles in the DFT code, 9 runs (127 to 128 atoms): 528 to 2,427 s each on 16 vCPUs (AMD EPYC 9755, Intel Xeon 6975P-C, Intel Xeon Platinum 8259CL).", "PBEsol single point, with a search for lower electronic states, in the DFT code (128 atoms): 26 s on one H200.", "RPBE single point, with a search for lower electronic states, in the DFT code (128 atoms): 15 s on one H200."]}